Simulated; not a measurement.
{"formula": "LiBO2", "space_group": "I-42d", "property": "electronic permittivity and Born charges", "method": {"name": "HSE06 perturbation theory, with the ions held, on the structure from r²SCAN", "program": "dft", "known_error": "In our tests of HSE06 on 19 crystals without moments, the electronic permittivity was typically 2% from the measured one, and at worst 35% too low."}, "notes": ["The indices and the reflectance, at normal incidence, hold well below the gap and above the vibrations, and the polarisability is by Clausius and Mossotti's relation. A single permittivity is a mean over directions, and the single index and the reflectance follow from the mean electronic permittivity. The principal indices are listed lowest first, and the birefringence is their spread.", "Tensors have x along a and y in the plane of a and b, and a Born tensor is that of the atom at its site's listed position, with a row for each direction of the field.", "The structure's stability wasn't tested in HSE06.", "The remaining notes are on the crystal's structure and ground state.", "The measured crystal that matches it was made under high pressure, and may be only metastable at normal pressure.", "The gap in r²SCAN is typically 20 to 30% too narrow, by our tests."], "values": {"electronic_permittivity": 2.78, "refractive_index": 1.67, "principal_refractive_indices": [1.662, 1.662, 1.678], "birefringence": 0.016, "reflectance_below_the_gap": 0.063, "electronic_polarisability_Å3_per_formula_unit": 2.53, "electronic_permittivity_tensor": [[2.76, 0, 0], [0, 2.76, 0], [0, 0, 2.81]], "born_charges_e": [{"site": "Li", "mean": 1.07, "tensor": [[1.07, 0.01, 0], [-0.01, 1.07, 0], [0, 0, 1.07]]}, {"site": "B", "mean": 2.46, "tensor": [[2.46, -0.25, 0], [0.25, 2.46, 0], [0, 0, 2.46]]}, {"site": "O", "mean": -1.76, "tensor": [[-1.46, 0, 0], [0, -2.07, 0.6], [0, 0.63, -1.76]]}]}, "structure": {"cell": {"a": 4.177, "c": 6.535}, "sites": [["Li", "4a", 0, 0, 0], ["B", "4b", 0, 0, 0.5], ["O", "8d", 0.3412, 0.25, 0.125]], "relaxed_in": "r²SCAN", "starting_structure": "a measured one from the Crystallography Open Database"}, "ground_state": {"method": "r²SCAN", "program": "dft", "energy_above_hull_meV_per_atom": 0, "magnetic_order": "none"}, "run_times": {"this_property": ["HSE06 single point (8 atoms, 75 k-points): 7 s on 16 vCPUs (AMD EPYC).", "HSE06 DFPT permittivity and Born charges with their ground state (8 atoms, 75 k-points, further k-points of its own for the field's response): 10 s on 16 vCPUs (AMD EPYC).", "Together these used 4.5 vCPU-minutes."]}}